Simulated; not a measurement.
{"material": "amorphous Al₀.₅B₀.₅O₀.₃₃N₀.₇₈ on GaN", "family": "amorphous insulators on GaN and silicon carbide", "design": {"channel": "GaN", "host": "Al", "guest": "B", "share": 0.5, "nitrogen": 0.7}, "what": "one periodic stack of amorphous Al₀.₅B₀.₅O₀.₃₃N₀.₇₈ and GaN(0001), with two interfaces", "formula": "Al37Ga120B37H18N182O27", "method": "Quenched from the melt with the learned potential PET-MAD, and partly relaxed in r²SCAN with the channel's inner planes held. The barriers use this stack's line-up, HSE06 edges for the channel, and dielectric-dependent PBE0 edges for the vibrating glass. The channel is two mirrored halves, whose backs are capped with hydrogen and face each other across a gap.", "check_against_measurements": {"summary": "Barriers for holes were compared with 18 photoemission values from three groups, mostly of simple oxides on GaN. A change of insulator within one group's values was 0.63 eV off, against 1.03 eV for predicting no change, but among the metal oxides alone it was hardly better than predicting no change. Barriers for electrons failed the same check (1.6 eV off, no better than no change), and oxynitrides, the interface's own dipole and the other properties are unchecked.", "properties": {"barrier for holes": {"bar": "missed, with an error in a change of 0.63 eV, where 0.5 was allowed and predicting no change gives 1.03", "least_change_taken_as_resolved": "0.65 eV"}}, "failed": {"barrier for electrons": "an error in a change of 1.63 eV, against a bar of 0.50 and 1.60 for predicting no change"}}, "known_limit": "Against 12 measured cases on GaN and SiC, ten of this method's conduction edges were within about 0.8 eV, as often high as low. MgO's was about 3 eV too low, and that of an oxide of Al and Ti 1.5 eV too high. So a change in the barrier for electrons between insulators was no better than predicting none.", "caveats": ["By our own rule, a cell is partly crystallised if its cations' strongest Bragg peak is over half a perfect crystal's. Glassy ones have 0.15 to 0.4 of it, and some lie between.", "The hybrid's gaps of these glasses can miss those of real films by about 2 eV either way. Silica's is 9.9 eV against a measured 8.9 (Afanas'ev and Stesmans, 2000), and MgO's barriers on GaN are 2.3 eV for holes and 0.1 for electrons, against a measured 1.2 and 2.8 (Supardan and colleagues, 2019)."], "quench_ps": 13.8, "partly_crystallised": false, "strongest_bragg_peak_of_the_cations": 0.117, "barriers_ev": {"electrons": 2.493, "holes": -0.376}, "r2scan_gap_at_one_k_point_ev": 0.129, "largest_force_left_ev_angstrom": 0.136, "structure_from_learned_potential": {"lattice_angstrom": [[9.567, 5.524, 0.0], [-9.567, 5.524, 0.0], [0.0, 0.0, 48.922]], "sites_fractional": [["Ga", 0.0061, 0.4993, 0.5707], ["Ga", 0.1617, 0.8264, 0.5752], ["Ga", 0.0037, 0.0004, 0.5742], ["Ga", 0.1669, 0.3246, 0.5728], ["Ga", 0.3292, 0.6592, 0.572], ["Ga", 0.3358, 0.1647, 0.5753], ["Ga", 0.5033, 0.5004, 0.578], ["Ga", 0.6621, 0.8308, 0.5727], ["Ga", 0.4953, 0.9943, 0.5712], ["Ga", 0.6719, 0.336, 0.5741], ["Ga", 0.8364, 0.6696, 0.5736], ["Ga", 0.8337, 0.1677, 0.5724], ["N", 0.1678, 0.6671, 0.5593], ["N", 0.3299, 0.9969, 0.5613], ["N", 0.1722, 0.1629, 0.5601], ["N", 0.3356, 0.4941, 0.5616], ["N", 0.498, 0.8302, 0.5591], ["N", 0.5025, 0.3329, 0.5626], ["N", 0.6663, 0.6659, 0.5616], ["N", 0.8313, 0.9981, 0.5616], ["N", 0.6628, 0.1645, 0.5611], ["N", 0.8366, 0.5019, 0.5606], ["N", 1.0, 0.833, 0.5602], ["N", 0.0028, 0.3314, 0.5581], ["Ga", 0.1669, 0.6674, 0.5197], ["Ga", 0.3319, 0.9998, 0.5207], ["Ga", 0.1676, 0.1661, 0.5204], ["Ga", 0.334, 0.4986, 0.521], ["Ga", 0.4998, 0.8328, 0.5195], ["Ga", 0.4999, 0.3335, 0.5215], ["Ga", 0.6661, 0.6658, 0.5209], ["Ga", 0.8335, 0.9998, 0.5207], ["Ga", 0.6665, 0.167, 0.5203], ["Ga", 0.8337, 0.5005, 0.5202], ["Ga", 0.0002, 0.8334, 0.5205], ["Ga", 0.0009, 0.3333, 0.5193], ["N", 0.0, 0.5, 0.5073], ["N", 0.1667, 0.8333, 0.5073], ["N", 0.0, 0.0, 0.5073], ["N", 0.1667, 0.3333, 0.5073], ["N", 0.3333, 0.6667, 0.5073], ["N", 0.3333, 0.1667, 0.5073], ["N", 0.5, 0.5, 0.5073], ["N", 0.6667, 0.8333, 0.5073], ["N", 0.5, 0.0, 0.5073], ["N", 0.6667, 0.3333, 0.5073], ["N", 0.8333, 0.6667, 0.5073], ["N", 0.8333, 0.1667, 0.5073], ["Ga", 0.0, 0.5, 0.4673], ["Ga", 0.1667, 0.8333, 0.4673], ["Ga", 0.0, 0.0, 0.4673], ["Ga", 0.1667, 0.3333, 0.4673], ["Ga", 0.3333, 0.6667, 0.4673], ["Ga", 0.3333, 0.1667, 0.4673], ["Ga", 0.5, 0.5, 0.4673], ["Ga", 0.6667, 0.8333, 0.4673], ["Ga", 0.5, 0.0, 0.4673], ["Ga", 0.6667, 0.3333, 0.4673], ["Ga", 0.8333, 0.6667, 0.4673], ["Ga", 0.8333, 0.1667, 0.4673], ["N", 0.1667, 0.6667, 0.4543], ["N", 0.3333, 1.0, 0.4543], ["N", 0.1667, 0.1667, 0.4543], ["N", 0.3333, 0.5, 0.4543], ["N", 0.5, 0.8333, 0.4543], ["N", 0.5, 0.3333, 0.4543], ["N", 0.6667, 0.6667, 0.4543], ["N", 0.8333, 1.0, 0.4543], ["N", 0.6667, 0.1667, 0.4543], ["N", 0.8333, 0.5, 0.4543], ["N", 0.0, 0.8333, 0.4543], ["N", 1.0, 0.3333, 0.4543], ["Ga", 0.1667, 0.6667, 0.4143], ["Ga", 0.3333, 1.0, 0.4143], ["Ga", 0.1667, 0.1667, 0.4143], ["Ga", 0.3333, 0.5, 0.4143], ["Ga", 0.5, 0.8333, 0.4143], ["Ga", 0.5, 0.3333, 0.4143], ["Ga", 0.6667, 0.6667, 0.4143], ["Ga", 0.8333, 1.0, 0.4143], ["Ga", 0.6667, 0.1667, 0.4143], ["Ga", 0.8333, 0.5, 0.4143], ["Ga", 0.0, 0.8333, 0.4143], ["Ga", 1.0, 0.3333, 0.4143], ["N", 0.0, 0.5, 0.4012], ["N", 0.1667, 0.8333, 0.4012], ["N", 0.0, 0.0, 0.4012], ["N", 0.1667, 0.3333, 0.4012], ["N", 0.3333, 0.6667, 0.4012], ["N", 0.3333, 0.1667, 0.4012], ["N", 0.5, 0.5, 0.4012], ["N", 0.6667, 0.8333, 0.4012], ["N", 0.5, 0.0, 0.4012], ["N", 0.6667, 0.3333, 0.4012], ["N", 0.8333, 0.6667, 0.4012], ["N", 0.8333, 0.1667, 0.4012], ["Ga", 0.0, 0.5, 0.3612], ["Ga", 0.1667, 0.8333, 0.3612], ["Ga", 0.0, 0.0, 0.3612], ["Ga", 0.1667, 0.3333, 0.3612], ["Ga", 0.3333, 0.6667, 0.3612], ["Ga", 0.3333, 0.1667, 0.3612], ["Ga", 0.5, 0.5, 0.3612], ["Ga", 0.6667, 0.8333, 0.3612], ["Ga", 0.5, 0.0, 0.3612], ["Ga", 0.6667, 0.3333, 0.3612], ["Ga", 0.8333, 0.6667, 0.3612], ["Ga", 0.8333, 0.1667, 0.3612], ["N", 0.1667, 0.6667, 0.3481], ["N", 0.3333, 1.0, 0.3481], ["N", 0.1667, 0.1667, 0.3481], ["N", 0.3333, 0.5, 0.3481], ["N", 0.5, 0.8333, 0.3481], ["N", 0.5, 0.3333, 0.3481], ["N", 0.6667, 0.6667, 0.3481], ["N", 0.8333, 1.0, 0.3481], ["N", 0.6667, 0.1667, 0.3481], ["N", 0.8333, 0.5, 0.3481], ["N", 0.0, 0.8333, 0.3481], ["N", 1.0, 0.3333, 0.3481], ["H", 0.3333, 1.0, 0.3272], ["H", 0.1667, 0.1667, 0.3272], ["H", 0.3333, 0.5, 0.3272], ["H", 0.5, 0.8333, 0.3272], ["H", 0.6667, 0.6667, 0.3272], ["H", 0.6667, 0.1667, 0.3272], ["H", 0.8333, 0.5, 0.3272], ["H", 0.0, 0.8333, 0.3272], ["H", 1.0, 0.3333, 0.3272], ["Ga", 0.0099, 0.5165, 0.9982], ["Ga", 0.1709, 0.842, 0.0011], ["Ga", 0.0053, 0.0033, 0.0004], ["Ga", 0.1666, 0.333, 0.9977], ["Ga", 0.3381, 0.6767, 0.0006], ["Ga", 0.3464, 0.1825, 0.0026], ["Ga", 0.502, 0.4892, 0.997], ["Ga", 0.6647, 0.83, 0.9992], ["Ga", 0.5121, 0.0087, 0.0026], ["Ga", 0.6826, 0.3373, 0.0008], ["Ga", 0.8342, 0.6663, 0.0059], ["Ga", 0.8072, 0.1505, 0.9988], ["N", 0.1739, 0.6764, 0.0141], ["N", 0.3397, 0.0075, 0.0124], ["N", 0.169, 0.1698, 0.0138], ["N", 0.3366, 0.5028, 0.0099], ["N", 0.5041, 0.8347, 0.0147], ["N", 0.5189, 0.3419, 0.0152], ["N", 0.6667, 0.6657, 0.0134], ["N", 0.8345, 0.9986, 0.0111], ["N", 0.6706, 0.1754, 0.0172], ["N", 0.8419, 0.5052, 0.0142], ["N", 0.0023, 0.8356, 0.0134], ["N", 0.9937, 0.332, 0.0087], ["Ga", 0.1674, 0.6673, 0.0535], ["Ga", 0.3349, 0.0014, 0.0532], ["Ga", 0.167, 0.1677, 0.0533], ["Ga", 0.3343, 0.5002, 0.0518], ["Ga", 0.5004, 0.833, 0.0537], ["Ga", 0.5035, 0.3356, 0.0539], ["Ga", 0.6648, 0.6662, 0.0534], ["Ga", 0.8329, 0.9999, 0.0525], ["Ga", 0.6677, 0.1682, 0.0552], ["Ga", 0.8338, 0.4987, 0.054], ["Ga", 0.0012, 0.8344, 0.0541], ["Ga", 0.9987, 0.3329, 0.0512], ["N", 0.0, 0.5, 0.0662], ["N", 0.1667, 0.8333, 0.0662], ["N", 0.0, 0.0, 0.0662], ["N", 0.1667, 0.3333, 0.0662], ["N", 0.3333, 0.6667, 0.0662], ["N", 0.3333, 0.1667, 0.0662], ["N", 0.5, 0.5, 0.0662], ["N", 0.6667, 0.8333, 0.0662], ["N", 0.5, 0.0, 0.0662], ["N", 0.6667, 0.3333, 0.0662], ["N", 0.8333, 0.6667, 0.0662], ["N", 0.8333, 0.1667, 0.0662], ["Ga", 0.0, 0.5, 0.1062], ["Ga", 0.1667, 0.8333, 0.1062], ["Ga", 0.0, 0.0, 0.1062], ["Ga", 0.1667, 0.3333, 0.1062], ["Ga", 0.3333, 0.6667, 0.1062], ["Ga", 0.3333, 0.1667, 0.1062], ["Ga", 0.5, 0.5, 0.1062], ["Ga", 0.6667, 0.8333, 0.1062], ["Ga", 0.5, 0.0, 0.1062], ["Ga", 0.6667, 0.3333, 0.1062], ["Ga", 0.8333, 0.6667, 0.1062], ["Ga", 0.8333, 0.1667, 0.1062], ["N", 0.1667, 0.6667, 0.1193], ["N", 0.3333, 1.0, 0.1193], ["N", 0.1667, 0.1667, 0.1193], ["N", 0.3333, 0.5, 0.1193], ["N", 0.5, 0.8333, 0.1193], ["N", 0.5, 0.3333, 0.1193], ["N", 0.6667, 0.6667, 0.1193], ["N", 0.8333, 1.0, 0.1193], ["N", 0.6667, 0.1667, 0.1193], ["N", 0.8333, 0.5, 0.1193], ["N", 0.0, 0.8333, 0.1193], ["N", 1.0, 0.3333, 0.1193], ["Ga", 0.1667, 0.6667, 0.1593], ["Ga", 0.3333, 1.0, 0.1593], ["Ga", 0.1667, 0.1667, 0.1593], ["Ga", 0.3333, 0.5, 0.1593], ["Ga", 0.5, 0.8333, 0.1593], ["Ga", 0.5, 0.3333, 0.1593], ["Ga", 0.6667, 0.6667, 0.1593], ["Ga", 0.8333, 1.0, 0.1593], ["Ga", 0.6667, 0.1667, 0.1593], ["Ga", 0.8333, 0.5, 0.1593], ["Ga", 0.0, 0.8333, 0.1593], ["Ga", 1.0, 0.3333, 0.1593], ["N", 0.0, 0.5, 0.1723], ["N", 0.1667, 0.8333, 0.1723], ["N", 0.0, 0.0, 0.1723], ["N", 0.1667, 0.3333, 0.1723], ["N", 0.3333, 0.6667, 0.1723], ["N", 0.3333, 0.1667, 0.1723], ["N", 0.5, 0.5, 0.1723], ["N", 0.6667, 0.8333, 0.1723], ["N", 0.5, 0.0, 0.1723], ["N", 0.6667, 0.3333, 0.1723], ["N", 0.8333, 0.6667, 0.1723], ["N", 0.8333, 0.1667, 0.1723], ["Ga", 0.0, 0.5, 0.2124], ["Ga", 0.1667, 0.8333, 0.2124], ["Ga", 0.0, 0.0, 0.2124], ["Ga", 0.1667, 0.3333, 0.2124], ["Ga", 0.3333, 0.6667, 0.2124], ["Ga", 0.3333, 0.1667, 0.2124], ["Ga", 0.5, 0.5, 0.2124], ["Ga", 0.6667, 0.8333, 0.2124], ["Ga", 0.5, 0.0, 0.2124], ["Ga", 0.6667, 0.3333, 0.2124], ["Ga", 0.8333, 0.6667, 0.2124], ["Ga", 0.8333, 0.1667, 0.2124], ["N", 0.1667, 0.6667, 0.2254], ["N", 0.3333, 1.0, 0.2254], ["N", 0.1667, 0.1667, 0.2254], ["N", 0.3333, 0.5, 0.2254], ["N", 0.5, 0.8333, 0.2254], ["N", 0.5, 0.3333, 0.2254], ["N", 0.6667, 0.6667, 0.2254], ["N", 0.8333, 1.0, 0.2254], ["N", 0.6667, 0.1667, 0.2254], ["N", 0.8333, 0.5, 0.2254], ["N", 0.0, 0.8333, 0.2254], ["N", 1.0, 0.3333, 0.2254], ["H", 0.3333, 1.0, 0.2463], ["H", 0.1667, 0.1667, 0.2463], ["H", 0.3333, 0.5, 0.2463], ["H", 0.5, 0.8333, 0.2463], ["H", 0.6667, 0.6667, 0.2463], ["H", 0.6667, 0.1667, 0.2463], ["H", 0.8333, 0.5, 0.2463], ["H", 0.0, 0.8333, 0.2463], ["H", 1.0, 0.3333, 0.2463], ["O", 0.4939, 0.8886, 0.6866], ["N", 0.8885, 0.7706, 0.8295], ["N", 0.1972, 0.9493, 0.8084], ["B", 0.5372, 0.0634, 0.8534], ["B", 0.8927, 0.4423, 0.7214], ["N", 0.4211, 0.9882, 0.8393], ["B", 0.4943, 0.346, 0.8185], ["Al", 0.0675, 0.7842, 0.8245], ["B", 0.0083, 0.3212, 0.6113], ["N", 0.02, 0.3393, 0.7972], ["N", 0.7413, 0.0896, 0.6899], ["Al", 0.4433, 0.563, 0.821], ["N", 0.4223, 0.2695, 0.8435], ["B", 0.3328, 0.842, 0.8492], ["N", 0.7926, 0.3339, 0.7026], ["N", 0.2332, 0.1215, 0.9322], ["N", 0.978, 0.5857, 0.7151], ["B", 0.5928, 0.0237, 0.6947], ["Al", 0.3483, 0.0976, 0.8236], ["O", 0.7499, 0.8624, 0.6568], ["N", 0.0357, 0.2201, 0.9115], ["Al", 0.2041, 0.4116, 0.7829], ["B", 0.1107, 0.6634, 0.7097], ["B", 0.8953, 0.8693, 0.8127], ["N", 0.1065, 0.2754, 0.6105], ["B", 0.8988, 0.2137, 0.9198], ["N", 0.2668, 0.756, 0.7773], ["Al", 0.6378, 0.0061, 0.8952], ["N", 0.0213, 0.596, 0.9633], ["N", 0.6988, 0.6828, 0.772], ["Al", 0.8809, 0.4751, 0.7796], ["N", 0.4681, 0.6249, 0.6661], ["N", 0.5631, 0.42, 0.7052], ["O", 0.8386, 0.4941, 0.912], ["B", 0.5353, 0.7817, 0.8596], ["N", 0.5196, 0.0966, 0.7066], ["B", 0.1456, 0.9917, 0.9518], ["O", 0.9907, 0.1465, 0.6503], ["N", 0.6032, 0.5343, 0.9589], ["Al", 0.8592, 0.2364, 0.7731], ["Al", 0.7011, 0.5178, 0.6297], ["B", 0.3823, 0.7245, 0.7834], ["B", 0.1386, 0.9221, 0.6785], ["N", 0.5054, 0.2476, 0.7436], ["N", 0.2106, 0.5237, 0.6607], ["O", 0.5751, 0.7044, 0.8421], ["B", 0.5008, 0.1208, 0.7358], ["Al", 0.1585, 0.8728, 0.8868], ["N", 0.0084, 0.8568, 0.6648], ["Al", 0.3023, 0.9761, 0.627], ["B", 0.0674, 0.3821, 0.9077], ["Al", 0.5184, 0.8645, 0.9519], ["N", 0.3287, 0.0127, 0.8999], ["O", 0.6423, 0.1245, 0.8686], ["Al", 0.9992, 0.8392, 0.6265], ["Al", 0.1758, 0.6017, 0.6302], ["O", 0.0088, 0.2622, 0.8473], ["B", 0.0749, 0.2883, 0.9398], ["B", 0.8604, 0.3619, 0.6132], ["O", 0.3544, 0.157, 0.6157], ["B", 0.0088, 0.2959, 0.8224], ["N", 0.6197, 0.0347, 0.9706], ["N", 0.4922, 0.9386, 0.9203], ["O", 0.3396, 0.7474, 0.9641], ["B", 0.1182, 0.9537, 0.731], ["N", 0.2226, 0.7674, 0.911], ["N", 0.6412, 0.1499, 0.644], ["Al", 0.3676, 0.6846, 0.6895], ["N", 0.7599, 0.1362, 0.9185], ["B", 0.4587, 0.8023, 0.6131], ["N", 0.7259, 0.565, 0.8738], ["N", 0.9575, 0.1514, 0.7516], ["N", 0.3343, 0.6776, 0.6108], ["Al", 0.8833, 0.4549, 0.944], ["Al", 0.6304, 0.1483, 0.9419], ["N", 0.1921, 0.0382, 0.7559], ["Al", 0.6966, 0.8464, 0.7785], ["N", 0.6205, 0.7801, 0.9604], ["N", 0.9207, 0.3943, 0.7485], ["B", 0.3312, 0.4989, 0.6592], ["O", 0.206, 0.437, 0.7451], ["O", 0.4093, 0.5768, 0.7157], ["O", 0.2003, 0.2459, 0.7851], ["N", 0.8585, 0.2322, 0.6095], ["N", 0.1497, 0.8212, 0.6139], ["N", 0.0103, 0.004, 0.6127], ["O", 0.1932, 0.9001, 0.9596], ["N", 0.0156, 0.4653, 0.6118], ["O", 0.7272, 0.7139, 0.7061], ["B", 0.0385, 0.1335, 0.6231], ["N", 0.1776, 0.7788, 0.8558], ["Al", 0.1223, 0.1124, 0.9], ["Al", 0.5552, 0.3529, 0.9515], ["Al", 0.1141, 0.321, 0.6678], ["B", 0.3394, 0.3193, 0.8548], ["B", 0.6479, 0.2789, 0.6373], ["Al", 0.8175, 0.0382, 0.663], ["N", 0.3469, 0.5864, 0.7934], ["N", 0.582, 0.5035, 0.8132], ["N", 0.1876, 0.9608, 0.7059], ["N", 0.1676, 0.2916, 0.9588], ["N", 0.7114, 0.0669, 0.7624], ["N", 0.4665, 0.0243, 0.7596], ["Al", 0.3347, 0.2273, 0.7657], ["B", 0.4946, 0.3605, 0.7294], ["O", 0.0501, 0.9421, 0.8898], ["O", 0.7591, 0.2964, 0.7924], ["N", 0.533, 0.5023, 0.6164], ["N", 0.1422, 0.4772, 0.8882], ["Al", 0.1707, 0.3661, 0.8645], ["N", 0.7083, 0.3315, 0.9608], ["B", 0.664, 0.5591, 0.7857], ["N", 0.3898, 0.758, 0.8593], ["N", 0.3936, 0.3842, 0.7438], ["Al", 0.0525, 0.0778, 0.7732], ["O", 0.0341, 0.9883, 0.963], ["O", 0.6361, 0.8733, 0.8762], ["B", 0.8415, 0.2389, 0.6959], ["O", 0.7617, 0.9026, 0.7432], ["O", 0.4958, 0.2038, 0.9285], ["B", 0.6137, 0.6579, 0.9561], ["N", 0.7377, 0.3769, 0.6148], ["O", 0.5914, 0.8085, 0.6122], ["B", 0.2632, 0.2388, 0.9531], ["Al", 0.6002, 0.6888, 0.6387], ["Al", 0.4195, 0.3277, 0.6376], ["O", 0.2737, 0.9571, 0.6628], ["N", 0.5816, 0.334, 0.6535], ["Al", 0.6054, 0.279, 0.7763], ["Al", 0.7095, 0.6392, 0.8431], ["Al", 0.8291, 0.776, 0.6756], ["N", 0.3835, 0.2846, 0.9692], ["N", 0.0146, 0.6273, 0.7989], ["B", 0.5606, 0.9733, 0.7673], ["B", 0.7816, 0.5294, 0.8927], ["N", 0.4629, 0.9422, 0.6133], ["N", 0.986, 0.3574, 0.934], ["B", 0.1386, 0.676, 0.7871], ["N", 0.5246, 0.8413, 0.7805], ["N", 0.2959, 0.3543, 0.659], ["Al", 0.6186, 0.3033, 0.6909], ["N", 0.4549, 0.2403, 0.7971], ["N", 0.993, 0.2852, 0.6961], ["O", 0.2319, 0.246, 0.8763], ["Al", 0.1827, 0.7305, 0.9479], ["N", 0.8895, 0.9581, 0.795], ["Al", 0.277, 0.9408, 0.7748], ["Al", 0.033, 0.3198, 0.7318], ["Al", 0.2237, 0.6642, 0.8804], ["B", 0.3591, 0.116, 0.9195], ["B", 0.8116, 0.0419, 0.7489], ["Al", 0.5582, 0.5729, 0.6938], ["B", 0.5657, 0.0475, 0.6282], ["Al", 0.7999, 0.7641, 0.7391], ["O", 0.8438, 0.681, 0.6126], ["B", 0.3411, 0.4694, 0.7347], ["O", 0.7077, 0.6221, 0.6581], ["N", 0.2488, 0.7401, 0.704], ["O", 0.9783, 0.8619, 0.7352], ["N", 0.3255, 0.4333, 0.845], ["Al", 0.3391, 0.9326, 0.6964], ["O", 0.7162, 0.4747, 0.7751], ["B", 0.3583, 0.9071, 0.9107]]}, "structure_after_r2scan": {"lattice_angstrom": [[9.567, 5.524, 0.0], [-9.567, 5.524, 0.0], [0.0, 0.0, 48.922]], "sites_fractional": [["Ga", 0.0035, 0.4964, 0.5708], ["Ga", 0.1596, 0.8209, 0.5755], ["Ga", 0.0032, 0.9983, 0.5749], ["Ga", 0.1637, 0.3225, 0.573], ["Ga", 0.33, 0.6575, 0.5725], ["Ga", 0.3348, 0.163, 0.5756], ["Ga", 0.4985, 0.4953, 0.5766], ["Ga", 0.6628, 0.829, 0.5739], ["Ga", 0.494, 0.9923, 0.5723], ["Ga", 0.6685, 0.3368, 0.575], ["Ga", 0.8339, 0.6664, 0.5731], ["Ga", 0.8302, 0.166, 0.5733], ["N", 0.1668, 0.6634, 0.5593], ["N", 0.3278, 0.9928, 0.5616], ["N", 0.1707, 0.1613, 0.5602], ["N", 0.3312, 0.4916, 0.5608], ["N", 0.4996, 0.8295, 0.5598], ["N", 0.5, 0.3276, 0.5611], ["N", 0.6648, 0.6653, 0.5612], ["N", 0.8307, 0.9973, 0.5621], ["N", 0.6604, 0.1635, 0.5615], ["N", 0.8348, 0.4992, 0.5602], ["N", 0.0002, 0.8312, 0.5603], ["N", 0.9994, 0.3284, 0.5581], ["Ga", 0.1668, 0.6671, 0.52], ["Ga", 0.3317, 0.9994, 0.5212], ["Ga", 0.1677, 0.1661, 0.5207], ["Ga", 0.3333, 0.4982, 0.521], ["Ga", 0.5003, 0.8329, 0.5201], ["Ga", 0.4997, 0.3323, 0.5213], ["Ga", 0.6659, 0.6662, 0.5211], ["Ga", 0.8332, 0.9996, 0.5213], ["Ga", 0.666, 0.1671, 0.5209], ["Ga", 0.8332, 0.4999, 0.5204], ["Ga", 0.0004, 0.8334, 0.5209], ["Ga", 0.0005, 0.3329, 0.5195], ["N", 0.0, 0.5, 0.5073], ["N", 0.1667, 0.8333, 0.5073], ["N", 0.0, 0.0, 0.5073], ["N", 0.1667, 0.3333, 0.5073], ["N", 0.3333, 0.6667, 0.5073], ["N", 0.3333, 0.1667, 0.5073], ["N", 0.5, 0.5, 0.5073], ["N", 0.6667, 0.8333, 0.5073], ["N", 0.5, 0.0, 0.5073], ["N", 0.6667, 0.3333, 0.5073], ["N", 0.8333, 0.6667, 0.5073], ["N", 0.8333, 0.1667, 0.5073], ["Ga", 0.0, 0.5, 0.4673], ["Ga", 0.1667, 0.8333, 0.4673], ["Ga", 0.0, 0.0, 0.4673], ["Ga", 0.1667, 0.3333, 0.4673], ["Ga", 0.3333, 0.6667, 0.4673], ["Ga", 0.3333, 0.1667, 0.4673], ["Ga", 0.5, 0.5, 0.4673], ["Ga", 0.6667, 0.8333, 0.4673], ["Ga", 0.5, 0.0, 0.4673], ["Ga", 0.6667, 0.3333, 0.4673], ["Ga", 0.8333, 0.6667, 0.4673], ["Ga", 0.8333, 0.1667, 0.4673], ["N", 0.1667, 0.6667, 0.4543], ["N", 0.3333, 1.0, 0.4543], ["N", 0.1667, 0.1667, 0.4543], ["N", 0.3333, 0.5, 0.4543], ["N", 0.5, 0.8333, 0.4543], ["N", 0.5, 0.3333, 0.4543], ["N", 0.6667, 0.6667, 0.4543], ["N", 0.8333, 1.0, 0.4543], ["N", 0.6667, 0.1667, 0.4543], ["N", 0.8333, 0.5, 0.4543], ["N", 0.0, 0.8333, 0.4543], ["N", 1.0, 0.3333, 0.4543], ["Ga", 0.1667, 0.6667, 0.4143], ["Ga", 0.3333, 1.0, 0.4143], ["Ga", 0.1667, 0.1667, 0.4143], ["Ga", 0.3333, 0.5, 0.4143], ["Ga", 0.5, 0.8333, 0.4143], ["Ga", 0.5, 0.3333, 0.4143], ["Ga", 0.6667, 0.6667, 0.4143], ["Ga", 0.8333, 1.0, 0.4143], ["Ga", 0.6667, 0.1667, 0.4143], ["Ga", 0.8333, 0.5, 0.4143], ["Ga", 0.0, 0.8333, 0.4143], ["Ga", 1.0, 0.3333, 0.4143], ["N", 0.0, 0.5, 0.4012], ["N", 0.1667, 0.8333, 0.4012], ["N", 0.0, 0.0, 0.4012], ["N", 0.1667, 0.3333, 0.4012], ["N", 0.3333, 0.6667, 0.4012], ["N", 0.3333, 0.1667, 0.4012], ["N", 0.5, 0.5, 0.4012], ["N", 0.6667, 0.8333, 0.4012], ["N", 0.5, 0.0, 0.4012], ["N", 0.6667, 0.3333, 0.4012], ["N", 0.8333, 0.6667, 0.4012], ["N", 0.8333, 0.1667, 0.4012], ["Ga", 0.0, 0.5, 0.3612], ["Ga", 0.1667, 0.8333, 0.3612], ["Ga", 0.0, 0.0, 0.3612], ["Ga", 0.1667, 0.3333, 0.3612], ["Ga", 0.3333, 0.6667, 0.3612], ["Ga", 0.3333, 0.1667, 0.3612], ["Ga", 0.5, 0.5, 0.3612], ["Ga", 0.6667, 0.8333, 0.3612], ["Ga", 0.5, 0.0, 0.3612], ["Ga", 0.6667, 0.3333, 0.3612], ["Ga", 0.8333, 0.6667, 0.3612], ["Ga", 0.8333, 0.1667, 0.3612], ["N", 0.1667, 0.6667, 0.3481], ["N", 0.3333, 1.0, 0.3481], ["N", 0.1667, 0.1667, 0.3481], ["N", 0.3333, 0.5, 0.3481], ["N", 0.5, 0.8333, 0.3481], ["N", 0.5, 0.3333, 0.3481], ["N", 0.6667, 0.6667, 0.3481], ["N", 0.8333, 1.0, 0.3481], ["N", 0.6667, 0.1667, 0.3481], ["N", 0.8333, 0.5, 0.3481], ["N", 0.0, 0.8333, 0.3481], ["N", 1.0, 0.3333, 0.3481], ["H", 0.3333, 1.0, 0.3272], ["H", 0.1667, 0.1667, 0.3272], ["H", 0.3333, 0.5, 0.3272], ["H", 0.5, 0.8333, 0.3272], ["H", 0.6667, 0.6667, 0.3272], ["H", 0.6667, 0.1667, 0.3272], ["H", 0.8333, 0.5, 0.3272], ["H", 0.0, 0.8333, 0.3272], ["H", 1.0, 0.3333, 0.3272], ["Ga", 0.0054, 0.5162, 0.9972], ["Ga", 0.1686, 0.843, 0.0005], ["Ga", 0.0014, 0.0025, 0.0005], ["Ga", 0.1633, 0.3326, 0.9961], ["Ga", 0.3341, 0.6772, 0.9997], ["Ga", 0.3403, 0.1815, 0.0019], ["Ga", 0.4972, 0.4899, 0.9969], ["Ga", 0.6599, 0.829, 0.9985], ["Ga", 0.5093, 0.0092, 0.0014], ["Ga", 0.6766, 0.3355, 0.9999], ["Ga", 0.8327, 0.6658, 0.0051], ["Ga", 0.8081, 0.153, 0.9987], ["N", 0.1698, 0.6761, 0.0135], ["N", 0.337, 0.0079, 0.0122], ["N", 0.1645, 0.1701, 0.0136], ["N", 0.3326, 0.5032, 0.0096], ["N", 0.5007, 0.8351, 0.0142], ["N", 0.5137, 0.3411, 0.0147], ["N", 0.665, 0.6663, 0.0129], ["N", 0.8301, 0.9977, 0.0109], ["N", 0.6682, 0.1748, 0.0166], ["N", 0.8373, 0.503, 0.0139], ["N", 1.0, 0.8351, 0.0135], ["N", 0.9923, 0.3329, 0.0084], ["Ga", 0.167, 0.6674, 0.0531], ["Ga", 0.3346, 0.0014, 0.0529], ["Ga", 0.1665, 0.168, 0.0531], ["Ga", 0.3334, 0.5002, 0.0515], ["Ga", 0.4999, 0.8331, 0.0533], ["Ga", 0.5031, 0.3354, 0.0535], ["Ga", 0.6648, 0.6664, 0.053], ["Ga", 0.8323, 0.9997, 0.0524], ["Ga", 0.6672, 0.1682, 0.0547], ["Ga", 0.8334, 0.4985, 0.0536], ["Ga", 0.0009, 0.8341, 0.0539], ["Ga", 0.9987, 0.333, 0.0509], ["N", 0.0, 0.5, 0.0662], ["N", 0.1667, 0.8333, 0.0662], ["N", 0.0, 0.0, 0.0662], ["N", 0.1667, 0.3333, 0.0662], ["N", 0.3333, 0.6667, 0.0662], ["N", 0.3333, 0.1667, 0.0662], ["N", 0.5, 0.5, 0.0662], ["N", 0.6667, 0.8333, 0.0662], ["N", 0.5, 0.0, 0.0662], ["N", 0.6667, 0.3333, 0.0662], ["N", 0.8333, 0.6667, 0.0662], ["N", 0.8333, 0.1667, 0.0662], ["Ga", 0.0, 0.5, 0.1062], ["Ga", 0.1667, 0.8333, 0.1062], ["Ga", 0.0, 0.0, 0.1062], ["Ga", 0.1667, 0.3333, 0.1062], ["Ga", 0.3333, 0.6667, 0.1062], ["Ga", 0.3333, 0.1667, 0.1062], ["Ga", 0.5, 0.5, 0.1062], ["Ga", 0.6667, 0.8333, 0.1062], ["Ga", 0.5, 0.0, 0.1062], ["Ga", 0.6667, 0.3333, 0.1062], ["Ga", 0.8333, 0.6667, 0.1062], ["Ga", 0.8333, 0.1667, 0.1062], ["N", 0.1667, 0.6667, 0.1193], ["N", 0.3333, 1.0, 0.1193], ["N", 0.1667, 0.1667, 0.1193], ["N", 0.3333, 0.5, 0.1193], ["N", 0.5, 0.8333, 0.1193], ["N", 0.5, 0.3333, 0.1193], ["N", 0.6667, 0.6667, 0.1193], ["N", 0.8333, 1.0, 0.1193], ["N", 0.6667, 0.1667, 0.1193], ["N", 0.8333, 0.5, 0.1193], ["N", 0.0, 0.8333, 0.1193], ["N", 1.0, 0.3333, 0.1193], ["Ga", 0.1667, 0.6667, 0.1593], ["Ga", 0.3333, 1.0, 0.1593], ["Ga", 0.1667, 0.1667, 0.1593], ["Ga", 0.3333, 0.5, 0.1593], ["Ga", 0.5, 0.8333, 0.1593], ["Ga", 0.5, 0.3333, 0.1593], ["Ga", 0.6667, 0.6667, 0.1593], ["Ga", 0.8333, 1.0, 0.1593], ["Ga", 0.6667, 0.1667, 0.1593], ["Ga", 0.8333, 0.5, 0.1593], ["Ga", 0.0, 0.8333, 0.1593], ["Ga", 1.0, 0.3333, 0.1593], ["N", 0.0, 0.5, 0.1723], ["N", 0.1667, 0.8333, 0.1723], ["N", 0.0, 0.0, 0.1723], ["N", 0.1667, 0.3333, 0.1723], ["N", 0.3333, 0.6667, 0.1723], ["N", 0.3333, 0.1667, 0.1723], ["N", 0.5, 0.5, 0.1723], ["N", 0.6667, 0.8333, 0.1723], ["N", 0.5, 0.0, 0.1723], ["N", 0.6667, 0.3333, 0.1723], ["N", 0.8333, 0.6667, 0.1723], ["N", 0.8333, 0.1667, 0.1723], ["Ga", 0.0, 0.5, 0.2124], ["Ga", 0.1667, 0.8333, 0.2124], ["Ga", 0.0, 0.0, 0.2124], ["Ga", 0.1667, 0.3333, 0.2124], ["Ga", 0.3333, 0.6667, 0.2124], ["Ga", 0.3333, 0.1667, 0.2124], ["Ga", 0.5, 0.5, 0.2124], ["Ga", 0.6667, 0.8333, 0.2124], ["Ga", 0.5, 0.0, 0.2124], ["Ga", 0.6667, 0.3333, 0.2124], ["Ga", 0.8333, 0.6667, 0.2124], ["Ga", 0.8333, 0.1667, 0.2124], ["N", 0.1667, 0.6667, 0.2254], ["N", 0.3333, 1.0, 0.2254], ["N", 0.1667, 0.1667, 0.2254], ["N", 0.3333, 0.5, 0.2254], ["N", 0.5, 0.8333, 0.2254], ["N", 0.5, 0.3333, 0.2254], ["N", 0.6667, 0.6667, 0.2254], ["N", 0.8333, 1.0, 0.2254], ["N", 0.6667, 0.1667, 0.2254], ["N", 0.8333, 0.5, 0.2254], ["N", 0.0, 0.8333, 0.2254], ["N", 1.0, 0.3333, 0.2254], ["H", 0.3333, 1.0, 0.2463], ["H", 0.1667, 0.1667, 0.2463], ["H", 0.3333, 0.5, 0.2463], ["H", 0.5, 0.8333, 0.2463], ["H", 0.6667, 0.6667, 0.2463], ["H", 0.6667, 0.1667, 0.2463], ["H", 0.8333, 0.5, 0.2463], ["H", 0.0, 0.8333, 0.2463], ["H", 1.0, 0.3333, 0.2463], ["O", 0.4705, 0.8888, 0.6875], ["N", 0.8542, 0.7618, 0.8286], ["N", 0.1593, 0.9361, 0.806], ["B", 0.5031, 0.0635, 0.8512], ["B", 0.8694, 0.4466, 0.72], ["N", 0.3894, 0.9846, 0.8366], ["B", 0.4527, 0.3335, 0.8177], ["Al", 0.032, 0.7736, 0.8229], ["B", 0.0027, 0.3208, 0.6113], ["N", 0.9798, 0.3241, 0.7953], ["N", 0.7183, 0.093, 0.6904], ["Al", 0.4043, 0.5505, 0.8209], ["N", 0.376, 0.2553, 0.8423], ["B", 0.3069, 0.8405, 0.8468], ["N", 0.7789, 0.3463, 0.6992], ["N", 0.2187, 0.1156, 0.9315], ["N", 0.9528, 0.5933, 0.716], ["B", 0.571, 0.0259, 0.6944], ["Al", 0.3073, 0.0861, 0.8212], ["O", 0.7714, 0.8921, 0.6674], ["N", 0.9933, 0.1713, 0.9161], ["Al", 0.1652, 0.3971, 0.7812], ["B", 0.0875, 0.6644, 0.7108], ["B", 0.8587, 0.8601, 0.8117], ["N", 0.0976, 0.2702, 0.6099], ["B", 0.8806, 0.201, 0.9174], ["N", 0.2258, 0.7379, 0.776], ["Al", 0.6174, 0.0104, 0.8922], ["N", 0.0087, 0.5924, 0.9622], ["N", 0.6678, 0.6757, 0.7717], ["Al", 0.8428, 0.4634, 0.7778], ["N", 0.4648, 0.6416, 0.6667], ["N", 0.5244, 0.404, 0.7044], ["O", 0.8246, 0.5007, 0.9113], ["B", 0.5112, 0.7807, 0.8573], ["N", 0.5014, 0.1029, 0.7054], ["B", 0.1364, 0.989, 0.9513], ["O", 0.0022, 0.1497, 0.651], ["N", 0.5869, 0.5305, 0.9585], ["Al", 0.8175, 0.223, 0.7707], ["Al", 0.6883, 0.5279, 0.6292], ["B", 0.3428, 0.7089, 0.7823], ["B", 0.1309, 0.9163, 0.6771], ["N", 0.4602, 0.2302, 0.7431], ["N", 0.2067, 0.5401, 0.6597], ["O", 0.5432, 0.6938, 0.8413], ["B", 0.464, 0.1092, 0.734], ["Al", 0.1387, 0.8649, 0.8861], ["N", 0.0014, 0.8399, 0.6644], ["Al", 0.2985, 0.9711, 0.6271], ["B", 0.0438, 0.4263, 0.9097], ["Al", 0.5077, 0.8636, 0.9503], ["N", 0.3106, 0.0075, 0.8987], ["O", 0.6057, 0.124, 0.867], ["Al", 0.9915, 0.8289, 0.627], ["Al", 0.1698, 0.6257, 0.6283], ["O", 0.9658, 0.2663, 0.8468], ["B", 0.0561, 0.2716, 0.9376], ["B", 0.8556, 0.365, 0.6134], ["O", 0.345, 0.1474, 0.6151], ["B", 0.967, 0.2913, 0.8211], ["N", 0.6087, 0.0346, 0.9687], ["N", 0.4775, 0.9376, 0.9191], ["O", 0.3292, 0.7446, 0.9633], ["B", 0.0827, 0.9474, 0.7265], ["N", 0.2091, 0.7626, 0.9097], ["N", 0.6285, 0.1594, 0.6439], ["Al", 0.3402, 0.6799, 0.6889], ["N", 0.7418, 0.1449, 0.9146], ["B", 0.4598, 0.804, 0.6145], ["N", 0.6956, 0.5526, 0.8727], ["N", 0.9142, 0.1377, 0.7493], ["N", 0.3359, 0.6801, 0.6106], ["Al", 0.863, 0.4551, 0.9432], ["Al", 0.6154, 0.1462, 0.9396], ["N", 0.1355, 0.0154, 0.7536], ["Al", 0.6573, 0.836, 0.7775], ["N", 0.6099, 0.7791, 0.96], ["N", 0.8864, 0.3859, 0.7465], ["B", 0.3317, 0.5181, 0.657], ["O", 0.1651, 0.4222, 0.7434], ["O", 0.3714, 0.562, 0.7148], ["O", 0.1599, 0.2307, 0.7835], ["N", 0.8534, 0.2347, 0.6099], ["N", 0.1463, 0.804, 0.615], ["N", 0.0109, 0.9991, 0.6132], ["O", 0.1846, 0.8968, 0.9592], ["N", 0.0132, 0.4675, 0.6113], ["O", 0.6934, 0.686, 0.7067], ["B", 0.0364, 0.1293, 0.6237], ["N", 0.1516, 0.7736, 0.8543], ["Al", 0.0887, 0.091, 0.9006], ["Al", 0.5385, 0.3485, 0.9506], ["Al", 0.1143, 0.3346, 0.6651], ["B", 0.2945, 0.3053, 0.8541], ["B", 0.6408, 0.2894, 0.6371], ["Al", 0.8567, 0.0724, 0.6748], ["N", 0.3084, 0.5706, 0.7926], ["N", 0.5445, 0.4916, 0.8127], ["N", 0.1732, 0.9599, 0.7048], ["N", 0.1582, 0.2929, 0.9571], ["N", 0.6676, 0.0531, 0.7603], ["N", 0.4184, 0.0, 0.7558], ["Al", 0.2921, 0.2094, 0.764], ["B", 0.4527, 0.3438, 0.7281], ["O", 0.022, 0.9204, 0.8915], ["O", 0.7195, 0.2843, 0.79], ["N", 0.5198, 0.4791, 0.613], ["N", 0.1131, 0.48, 0.8872], ["Al", 0.1265, 0.3521, 0.8645], ["N", 0.6928, 0.3298, 0.9599], ["B", 0.6287, 0.5501, 0.785], ["N", 0.3672, 0.7585, 0.8567], ["N", 0.3502, 0.3669, 0.7423], ["Al", 0.0091, 0.0678, 0.7718], ["O", 0.0271, 0.9856, 0.9636], ["O", 0.6146, 0.8777, 0.8729], ["B", 0.8131, 0.2411, 0.6936], ["O", 0.7213, 0.888, 0.742], ["O", 0.4805, 0.2013, 0.9271], ["B", 0.6006, 0.6556, 0.9556], ["N", 0.7352, 0.3836, 0.6148], ["O", 0.5973, 0.8179, 0.6155], ["B", 0.2483, 0.2339, 0.9521], ["Al", 0.6291, 0.7509, 0.6481], ["Al", 0.4135, 0.3328, 0.6364], ["O", 0.267, 0.9547, 0.6626], ["N", 0.5757, 0.3466, 0.653], ["Al", 0.5666, 0.2728, 0.775], ["Al", 0.6761, 0.6272, 0.8417], ["Al", 0.8348, 0.7763, 0.682], ["N", 0.3685, 0.2776, 0.9685], ["N", 0.9751, 0.6121, 0.7984], ["B", 0.5164, 0.9561, 0.7649], ["B", 0.7602, 0.5271, 0.8915], ["N", 0.461, 0.9432, 0.6142], ["N", 0.9707, 0.3543, 0.9326], ["B", 0.0986, 0.6584, 0.7863], ["N", 0.4841, 0.8266, 0.7791], ["N", 0.2965, 0.3738, 0.6572], ["Al", 0.5954, 0.3022, 0.6897], ["N", 0.416, 0.2308, 0.796], ["N", 0.9664, 0.2652, 0.6926], ["O", 0.1811, 0.2269, 0.8754], ["Al", 0.1719, 0.7285, 0.9467], ["N", 0.8503, 0.9475, 0.7939], ["Al", 0.2327, 0.9207, 0.772], ["Al", 0.9941, 0.305, 0.7298], ["Al", 0.2056, 0.6665, 0.8775], ["B", 0.3435, 0.1125, 0.918], ["B", 0.7673, 0.0275, 0.7468], ["Al", 0.5222, 0.5605, 0.695], ["B", 0.5626, 0.0516, 0.6292], ["Al", 0.7663, 0.7559, 0.7383], ["O", 0.8414, 0.6794, 0.611], ["B", 0.3001, 0.4536, 0.7332], ["O", 0.7139, 0.6516, 0.6555], ["N", 0.2251, 0.7351, 0.7049], ["O", 0.9355, 0.8628, 0.7224], ["N", 0.285, 0.4237, 0.8457], ["Al", 0.3232, 0.9282, 0.697], ["O", 0.6784, 0.4649, 0.7737], ["B", 0.3429, 0.9039, 0.9093]]}, "definitions": "The barrier for holes is the channel's valence edge less the insulator's, and that for electrons is the insulator's conduction edge less the channel's. By our own rule, the glass's valence edge passes over one filled level for every 20 anions, which in oxides usually puts it 0.2 to 0.7 eV under the highest, and with nitrogen can put it further. Its conduction edge passes over up to as many empty levels that are spread over fewer than ten atoms.", "run_times": ["r²SCAN and HSE06 on the channel's crystal (4 atoms): 11 s on 16 vCPUs (Intel Xeon).", "melt, quench and vibrations of the glass with PET-MAD, 6 runs (139 atoms): 1,760 to 4,435 s each on 4 vCPUs (AMD EPYC, Intel Xeon).", "r²SCAN relaxation of the glass in the DFT code, 6 runs (139 atoms): 171 to 433 s each on 16 vCPUs (AMD EPYC, Intel Xeon).", "levels of the glass in the DFT code, once with HSE06 and twice with dielectric-dependent PBE0, 6 runs (139 atoms): 123 to 656 s each on 16 vCPUs (AMD EPYC, Intel Xeon).", "melt and quench of the insulator on the channel with PET-MAD, 10 runs (331 atoms): 2,403 to 5,247 s each on 16 vCPUs (AMD EPYC).", "r²SCAN relaxation of the stack in the DFT code, 10 runs (421 atoms): 452 to 1,083 s each on 16 vCPUs (AMD EPYC, Intel Xeon)."]}